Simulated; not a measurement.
{"formula": "Ti2PdAu6", "space_group": "C2/m", "property": "relaxed structure and formation energy", "method": {"name": "r²SCAN", "program": "our DFT code", "known_error": "On alloys and other crystals with few anions or none in our tests, it missed measured formation enthalpies by 0.05 eV per atom and volumes by 1.5% on average. Its competing phases and elements may have used any of our builds. Put on one zero, their energies agreed within 0.13 meV per atom in nine of ten, but about one magnetic run in fifty ended in another state."}, "notes": ["A learned potential took the relaxation's first steps, and DFT finished it. No distortion of lower symmetry was looked for, except any that an order of spins or orbitals brings, so the crystal may be unstable against one.", "The values with spin–orbit coupling rest on a further run, with no atom moved and the spins started along c. All the others leave it out. In our tests on six compounds, our DFT code and VASP differed by 0.01 eV per atom on average in the coupling's effect on the formation energy.", "The hull is built from a list of measured and predicted phases of these elements, in the same method. Most of those were relaxed by a learned potential and then loosely by DFT, which in a few left the potential's cell as it was.", "In our tests the cohesive energies of 22 transition metals missed by 0.4 eV per atom on average, and a compound carries its elements' errors in proportion.", "The states at the Fermi level are averaged over about 0.1 eV.", "A label such as Au1 counts that element's sites, in the structure's order.", "The formation energy is relative to ω-Ti (lower in r²SCAN than its usual form), fcc Pd (ferromagnetic in r²SCAN, unlike the real metal; the moments lower that metal by about 10 meV per Pd atom) and fcc Au.", "Our list of phases has no other structure of this formula, so none was compared.", "r²SCAN can give a metal moments that are too large, or that the real one lacks, and can choose the wrong order."], "values": {"formation_energy_eV_per_atom": -0.331, "energy_above_hull_meV_per_atom": 52, "cohesive_energy_eV_per_atom": 4.11, "band_gap_eV": 0.0, "states_at_fermi_level_per_eV_per_atom": 0.56, "unenhanced_sommerfeld_coefficient_mJ_per_K2_per_mol_of_atoms": 1.31, "density_g_per_cm3": 15.23, "volume_Å3_per_atom": 16.76, "magnetic_order": "antiferromagnetic", "kind_of_order_is_decided_in_this_method": true, "net_moment_μB_per_formula_unit": 0.0, "formation_energy_with_spin_orbit_eV_per_atom": -0.352, "band_gap_with_spin_orbit_eV": 0.0, "states_at_fermi_level_with_spin_orbit_per_eV_per_atom": 0.55, "dimensions_of_bonding": 3, "is_polar": false, "nearest_neighbours_Å": {"Au–Au": 2.76, "Ti–Au": 2.8, "Pd–Au": 2.82}, "neighbours": {"Ti": "9 Au at 2.80 to 2.90 Å, 2 Pd at 2.83 Å and 1 Ti at 2.96 Å [cuboctahedron]", "Pd": "8 Au (4 at 2.82, 2 at 2.85 and 2 at 2.88 Å) and 4 Ti at 2.83 Å [cuboctahedron]", "Au1": "7 Au at 2.76 to 3.02 Å, 4 Ti (2 at 2.83 and 2 at 2.85 Å) and 1 Pd at 2.88 Å [cuboctahedron]", "Au2": "8 Au at 2.83 to 3.02 Å, 3 Ti (2 at 2.84 and 1 at 2.90 Å) and 1 Pd at 2.85 Å [cuboctahedron]", "Au3": "2 Ti at 2.80 and 2.85 Å, 2 Pd at 2.82 Å and 8 Au at 2.83 to 3.03 Å [cuboctahedron]"}, "shortest_distances_of_other_pairs_Å": {"Pd–Pd": 3.99}, "lowest_mixture_of_other_formulas": [{"formula": "TiAu4", "space_group": "I4/m", "share_of_atoms": 0.635, "formation_energy_eV_per_atom": -0.305, "structure_is_from": "the Materials Project"}, {"formula": "TiPdAu", "space_group": "I4mm", "share_of_atoms": 0.191, "formation_energy_eV_per_atom": -0.63, "structure_is_from": "Alexandria"}, {"formula": "Ti2Pd3Au6", "space_group": "C2/m", "share_of_atoms": 0.175, "formation_energy_eV_per_atom": -0.395, "structure_is_by_analogy": true}], "energy_above_that_mixture_meV_per_atom": 52}, "structure": {"cell": {"a": 12.5, "b": 3.993, "c": 6.423, "beta": 109.75}, "sites": [["Ti", "4i", 0.4432, 0, 0.6679], ["Pd", "2a", 0, 0, 0], ["Au", "4i", 0.1051, 0, 0.6644], ["Au", "4i", 0.2187, 0, 0.3346], ["Au", "4i", 0.3418, 0, 0.0036]], "relaxed_in": "r²SCAN", "before_relaxation": {"source": "a calculated one from the Alexandria database", "space_group": "C2/m", "cell": {"a": 12.582, "b": 3.978, "c": 6.567, "beta": 109.84}, "sites": [["Ti", "4i", 0.443, 0, 0.6709], ["Pd", "2a", 0, 0, 0], ["Au", "4i", 0.1046, 0, 0.6628], ["Au", "4i", 0.2185, 0, 0.335], ["Au", "4i", 0.3409, 0, 0.0032]]}}, "run_times": {"relaxation_and_ground_state": ["The learned potential PET-MAD, first guess at the structure, which DFT may not use (9 atoms): 13 s on 4 vCPUs (Intel Xeon).", "Our DFT code, r²SCAN single point, 2 runs (9 atoms): 9 s (225 k-points, light settings) and 14 s (72 k-points, spin-polarised) on 4 vCPUs (AMD EPYC).", "Our DFT code, r²SCAN single point, 16 runs (spin-polarised): from 7 s (9 atoms, 288 k-points, light settings) to 53 s (18 atoms, 320 k-points) on 16 vCPUs, summing to 5.2 min.", "Our DFT code, r²SCAN relaxation (9 atoms, 270 k-points, spin-polarised, 6 steps): 24 s on 16 vCPUs (AMD EPYC).", "Our DFT code, r²SCAN single point, 5 runs (spin-polarised, light settings): from 43 s to 3.0 min (both of those: 18 atoms, 120 k-points) on 16 vCPUs (AMD EPYC), summing to 9.5 min.", "Our DFT code, r²SCAN single point with band energies (18 atoms, 320 k-points, bands at 232 k-points, spin-polarised): 1.9 min on 16 vCPUs (AMD EPYC).", "Our DFT code, r²SCAN single point with density of states (18 atoms, 72 k-points, 576-point k-mesh for the density of states, spin-polarised): 40 s on 16 vCPUs (AMD EPYC).", "Our DFT code, r²SCAN+SOC single point with density of states (18 atoms, 72 k-points, 576-point k-mesh for the density of states): 3.3 min on 16 vCPUs (AMD EPYC).", "Together these used 5.6 vCPU-hours."]}}